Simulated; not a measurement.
{"series": "added O, on bare Ir(100)", "what_changes": "the coverage", "about": "These values are gathered from the members' own records, and the series may have further members that aren't given here. A pair of members is compared in the methods that have both. The methods disagree on it if two put it in opposite orders, each by more than any stated margin, and it's otherwise too close to tell if one is within that margin. Signs are counted likewise. A percentage is null where the mean size is within the margin. Agreement between methods doesn't show that they're right.", "quantities": [{"quantity": "the mean energy of 1/2 O₂(g) → O(surface), in eV", "methods_and_checks": ["r²SCAN+rVV10, on the lowest structures that a search on learned potentials and DFT's relaxations found. A mean or a change counts from the starting surface. RPBE and rev-vdW-DF2 are single points on the r²SCAN+rVV10 structures and lattice, and of those only rev-vdW-DF2 has dispersion. The cell keeps the untreated lattice, so a modified layer can be strained. Energies have no zero-point, thermal or spin–orbit terms, and none is a barrier. Against measurements, r²SCAN+rVV10 overbound atoms on metals by a mean 12% of their bonds (28% for halogens), where RPBE erred by 5%, and its shifts of levels were off by 38%. Both missed our marks."], "members": [{"member": "0.9 per nm², or 1/16 for each (1×1) cell of the unreconstructed face", "note": "The added atoms lie on the surface, and break none of its back bonds.", "r²SCAN+rVV10": -2.13, "RPBE": -1.64, "rev-vdW-DF2": -2.06}, {"member": "3.4 per nm², or 1/4 for each (1×1) cell of the unreconstructed face", "note": "The added atoms lie on the surface, and break none of its back bonds.", "r²SCAN+rVV10": -2.19, "RPBE": -1.68, "rev-vdW-DF2": -2.11}, {"member": "6.8 per nm², or 1/2 for each (1×1) cell of the unreconstructed face", "note": "The added atoms lie on the surface, and break none of its back bonds.", "r²SCAN+rVV10": -2.2, "RPBE": -1.66, "rev-vdW-DF2": -2.12}, {"member": "10.2 per nm², or 3/4 for each (1×1) cell of the unreconstructed face", "note": "Back bonds broken in the cell: 8. Added atoms that lie beneath a neighbour: 0. Atoms other than H, N, O, S and halogens that lie over 1.2 Å from the starting places that they best match: 4 Ir (up to 1.4 Å). New bonds among the surface's own atoms: 4 Ir–Ir.", "r²SCAN+rVV10": -1.91, "RPBE": -1.36, "rev-vdW-DF2": -1.82}, {"member": "13.6 per nm², or 1 for each (1×1) cell of the unreconstructed face", "note": "The added atoms lie on the surface, and break none of its back bonds.", "r²SCAN+rVV10": -1.77, "RPBE": -1.27, "rev-vdW-DF2": -1.72}, {"member": "20.4 per nm², or 3/2 for each (1×1) cell of the unreconstructed face", "note": "Back bonds broken in the cell: 40. Added atoms that lie beneath a neighbour: 12. Atoms other than H, N, O, S and halogens that lie over 1.2 Å from the starting places that they best match: 8 Ir (up to 2.7 Å; 4 lifted by over 1.5 Å, and at most 2.3). With so many moved, another matching of the atoms could give far fewer broken and new bonds. Its own record lists a doubt.", "r²SCAN+rVV10": -1.42, "RPBE": -0.86, "rev-vdW-DF2": -1.34}, {"member": "27.2 per nm², or 2 for each (1×1) cell of the unreconstructed face", "note": "Back bonds broken in the cell: 68. Added atoms that lie beneath a neighbour: 16. Atoms other than H, N, O, S and halogens that lie over 1.2 Å from the starting places that they best match: 12 Ir (up to 3.9 Å; 12 lifted by over 1.5 Å, and at most 2.8). With so many moved, another matching of the atoms could give far fewer broken and new bonds.", "r²SCAN+rVV10": -1.37, "RPBE": -0.86, "rev-vdW-DF2": -1.33}], "agreement": {"margin": 0.03, "all methods": {"on_each_member's_sign": {"agree": 7, "disagree": 0}, "on_each_pair's_order": {"agree": 18, "disagree": 0, "too_close_to_tell": 3}}, "RPBE against r²SCAN+rVV10": {"on_each_member's_sign": {"agree": 7, "disagree": 0}, "on_each_pair's_order": {"agree": 18, "disagree": 0, "too_close_to_tell": 3}, "mean_difference": 0.523, "mean_absolute_difference_as_percent_of_the_mean_size": 28.2, "mean_absolute_difference_in_changes_between_members_as_percent_of_their_mean_size": 7.7}, "rev-vdW-DF2 against r²SCAN+rVV10": {"on_each_member's_sign": {"agree": 7, "disagree": 0}, "on_each_pair's_order": {"agree": 19, "disagree": 0, "too_close_to_tell": 2}, "mean_difference": 0.07, "mean_absolute_difference_as_percent_of_the_mean_size": 3.8, "mean_absolute_difference_in_changes_between_members_as_percent_of_their_mean_size": 5.0}}}, {"quantity": "the change of the work function, in eV", "methods_and_checks": [{"for": ["0.9 per nm², or 1/16 for each (1×1) cell of the unreconstructed face", "3.4 per nm², or 1/4 for each (1×1) cell of the unreconstructed face", "6.8 per nm², or 1/2 for each (1×1) cell of the unreconstructed face", "13.6 per nm², or 1 for each (1×1) cell of the unreconstructed face"], "about": "r²SCAN+rVV10, on the lowest structures that a search on learned potentials and DFT's relaxations found. A mean or a change counts from the starting surface. RPBE and rev-vdW-DF2 are single points on the r²SCAN+rVV10 structures and lattice, and of those only rev-vdW-DF2 has dispersion. The cell keeps the untreated lattice, so a modified layer can be strained. Energies have no zero-point, thermal or spin–orbit terms, and none is a barrier. Against measurements, r²SCAN+rVV10 overbound atoms on metals by a mean 12% of their bonds (28% for halogens), where RPBE erred by 5%, and its shifts of levels were off by 38%. Both missed our marks."}, {"for": ["10.2 per nm², or 3/4 for each (1×1) cell of the unreconstructed face", "20.4 per nm², or 3/2 for each (1×1) cell of the unreconstructed face", "27.2 per nm², or 2 for each (1×1) cell of the unreconstructed face"], "about": "r²SCAN+rVV10, on the lowest structures that a search on learned potentials and DFT's relaxations found. A mean or a change counts from the starting surface. RPBE and rev-vdW-DF2 are single points on the r²SCAN+rVV10 structures and lattice, and of those only rev-vdW-DF2 has dispersion. The cell keeps the untreated lattice, so a modified layer can be strained. Energies have no zero-point, thermal or spin–orbit terms, and none is a barrier. Against measurements, r²SCAN+rVV10 overbound atoms on metals by a mean 12% of their bonds (28% for halogens), where RPBE erred by 5%, and its shifts of levels were off by 38%. Both missed our marks. A rebuilt layer's shift of levels depends on the structure that its search ended in, which all the methods share. In 76 such layers a second search moved it by a mean 22% (0.24 eV) in r²SCAN+rVV10, and by up to 2 eV, with a change of sign. It moved 78 plain overlayers' shifts by a mean 4%, and seven of those by 0.05 to 0.5 eV."}], "members": [{"member": "0.9 per nm², or 1/16 for each (1×1) cell of the unreconstructed face", "r²SCAN+rVV10": 0.07, "RPBE": 0.07, "rev-vdW-DF2": 0.07}, {"member": "3.4 per nm², or 1/4 for each (1×1) cell of the unreconstructed face", "r²SCAN+rVV10": 0.29, "RPBE": 0.27, "rev-vdW-DF2": 0.27}, {"member": "6.8 per nm², or 1/2 for each (1×1) cell of the unreconstructed face", "r²SCAN+rVV10": 0.68, "RPBE": 0.63, "rev-vdW-DF2": 0.63}, {"member": "10.2 per nm², or 3/4 for each (1×1) cell of the unreconstructed face", "r²SCAN+rVV10": 0.82, "RPBE": 0.76, "rev-vdW-DF2": 0.77}, {"member": "13.6 per nm², or 1 for each (1×1) cell of the unreconstructed face", "r²SCAN+rVV10": 1.83, "RPBE": 1.68, "rev-vdW-DF2": 1.68}, {"member": "20.4 per nm², or 3/2 for each (1×1) cell of the unreconstructed face", "note": "Its own record lists a doubt.", "r²SCAN+rVV10": 1.2, "RPBE": 1.09, "rev-vdW-DF2": 1.08}, {"member": "27.2 per nm², or 2 for each (1×1) cell of the unreconstructed face", "r²SCAN+rVV10": 0.02, "RPBE": 0.0, "rev-vdW-DF2": 0.0}], "agreement": {"margin": 0.03, "all methods": {"on_each_member's_sign": {"agree": 6, "disagree": 0, "too_close_to_tell": 1}, "on_each_pair's_order": {"agree": 21, "disagree": 0}}, "RPBE against r²SCAN+rVV10": {"on_each_member's_sign": {"agree": 6, "disagree": 0, "too_close_to_tell": 1}, "on_each_pair's_order": {"agree": 21, "disagree": 0}, "mean_difference": -0.0586, "mean_absolute_difference_as_percent_of_the_mean_size": 8.4, "mean_absolute_difference_in_changes_between_members_as_percent_of_their_mean_size": 8.2}, "rev-vdW-DF2 against r²SCAN+rVV10": {"on_each_member's_sign": {"agree": 6, "disagree": 0, "too_close_to_tell": 1}, "on_each_pair's_order": {"agree": 21, "disagree": 0}, "mean_difference": -0.0586, "mean_absolute_difference_as_percent_of_the_mean_size": 8.4, "mean_absolute_difference_in_changes_between_members_as_percent_of_their_mean_size": 8.3}}}, {"quantity": "the energy to take off Ir(g), in eV", "methods_and_checks": ["r²SCAN+rVV10. Each value is one local removal from the lowest structure that a search found, with ligands from within 5 Å. What stays behind was only relaxed, so a value is an upper bound, and can jump by several eV between members with the atom that was within reach and how well its hole heals. All the methods share those structures, so their agreement doesn't make such a jump a trend in etching. None has been checked against a measurement. RPBE and rev-vdW-DF2 are single points on the r²SCAN+rVV10 structures and lattice, and of those only rev-vdW-DF2 has dispersion. The cell keeps the untreated lattice, so a modified layer can be strained. Energies have no zero-point, thermal or spin–orbit terms, and none is a barrier."], "members": [{"member": "0.9 per nm², or 1/16 for each (1×1) cell of the unreconstructed face", "note": "Bonds cut: 8 Ir–Ir and 1 Ir–O. With the rest in its lowest known form it would be 8.31 eV in r²SCAN+rVV10.", "r²SCAN+rVV10": 8.76, "RPBE": 7.27, "rev-vdW-DF2": 8.79}, {"member": "3.4 per nm², or 1/4 for each (1×1) cell of the unreconstructed face", "note": "Bonds cut: 8 Ir–Ir and 1 Ir–O.", "r²SCAN+rVV10": 8.81, "RPBE": 7.25, "rev-vdW-DF2": 8.81}, {"member": "6.8 per nm², or 1/2 for each (1×1) cell of the unreconstructed face", "note": "Bonds cut: 8 Ir–Ir and 1 Ir–O.", "r²SCAN+rVV10": 8.62, "RPBE": 7.05, "rev-vdW-DF2": 8.65}, {"member": "10.2 per nm², or 3/4 for each (1×1) cell of the unreconstructed face", "note": "Bonds cut: 6 Ir–Ir and 2 Ir–O.", "r²SCAN+rVV10": 8.81, "RPBE": 7.25, "rev-vdW-DF2": 8.66}, {"member": "13.6 per nm², or 1 for each (1×1) cell of the unreconstructed face", "note": "Bonds cut: 8 Ir–Ir and 2 Ir–O.", "r²SCAN+rVV10": 9.78, "RPBE": 8.28, "rev-vdW-DF2": 9.84}, {"member": "20.4 per nm², or 3/2 for each (1×1) cell of the unreconstructed face", "note": "Bonds cut: 6 Ir–O and 2 Ir–Ir. Its own record lists a doubt.", "r²SCAN+rVV10": 7.8, "RPBE": 5.94, "rev-vdW-DF2": 7.57}, {"member": "27.2 per nm², or 2 for each (1×1) cell of the unreconstructed face", "note": "Bonds cut: 5 Ir–Ir and 4 Ir–O.", "r²SCAN+rVV10": 7.74, "RPBE": 5.73, "rev-vdW-DF2": 7.49}], "agreement": {"margin": 0.03, "all methods": {"on_each_member's_sign": {"agree": 7, "disagree": 0}, "on_each_pair's_order": {"agree": 17, "disagree": 1, "too_close_to_tell": 3}}, "RPBE against r²SCAN+rVV10": {"on_each_member's_sign": {"agree": 7, "disagree": 0}, "on_each_pair's_order": {"agree": 18, "disagree": 0, "too_close_to_tell": 3}, "mean_difference": -1.65, "mean_absolute_difference_as_percent_of_the_mean_size": 19.1, "mean_absolute_difference_in_changes_between_members_as_percent_of_their_mean_size": 27.5}, "rev-vdW-DF2 against r²SCAN+rVV10": {"on_each_member's_sign": {"agree": 7, "disagree": 0}, "on_each_pair's_order": {"agree": 17, "disagree": 1, "too_close_to_tell": 3}, "mean_difference": -0.0729, "mean_absolute_difference_as_percent_of_the_mean_size": 1.2, "mean_absolute_difference_in_changes_between_members_as_percent_of_their_mean_size": 19.6}}}, {"quantity": "the energy to take off IrO₂(g), in eV", "methods_and_checks": ["r²SCAN+rVV10. Each value is one local removal from the lowest structure that a search found, with ligands from within 5 Å. What stays behind was only relaxed, so a value is an upper bound, and can jump by several eV between members with the atom that was within reach and how well its hole heals. All the methods share those structures, so their agreement doesn't make such a jump a trend in etching. None has been checked against a measurement. RPBE and rev-vdW-DF2 are single points on the r²SCAN+rVV10 structures and lattice, and of those only rev-vdW-DF2 has dispersion. The cell keeps the untreated lattice, so a modified layer can be strained. Energies have no zero-point, thermal or spin–orbit terms, and none is a barrier."], "members": [{"member": "3.4 per nm², or 1/4 for each (1×1) cell of the unreconstructed face", "note": "Bonds cut: 8 Ir–Ir and 3 Ir–O. It had 1 of its 2 ligands, and took 1 from other atoms.", "r²SCAN+rVV10": 7.19, "RPBE": 4.93, "rev-vdW-DF2": 6.58}, {"member": "6.8 per nm², or 1/2 for each (1×1) cell of the unreconstructed face", "note": "Bonds cut: 8 Ir–Ir and 3 Ir–O. It had 1 of its 2 ligands, and took 1 from other atoms.", "r²SCAN+rVV10": 6.97, "RPBE": 4.57, "rev-vdW-DF2": 6.37}, {"member": "10.2 per nm², or 3/4 for each (1×1) cell of the unreconstructed face", "note": "Bonds cut: 8 Ir–Ir and 2 Ir–O. It had 2 of its 2 ligands already.", "r²SCAN+rVV10": 5.24, "RPBE": 2.9, "rev-vdW-DF2": 4.78}, {"member": "13.6 per nm², or 1 for each (1×1) cell of the unreconstructed face", "note": "Bonds cut: 8 Ir–Ir and 2 Ir–O. It had 2 of its 2 ligands already.", "r²SCAN+rVV10": 5.39, "RPBE": 2.94, "rev-vdW-DF2": 4.92}, {"member": "20.4 per nm², or 3/2 for each (1×1) cell of the unreconstructed face", "note": "Bonds cut: 2 Ir–Ir and 7 Ir–O. It had 2 of its 2 ligands already. Its own record lists a doubt.", "r²SCAN+rVV10": 5.74, "RPBE": 2.76, "rev-vdW-DF2": 4.89}, {"member": "27.2 per nm², or 2 for each (1×1) cell of the unreconstructed face", "note": "Bonds cut: 2 Ir–Ir and 4 Ir–O. It had 2 of its 2 ligands already.", "r²SCAN+rVV10": 5.89, "RPBE": 2.96, "rev-vdW-DF2": 5.3}], "agreement": {"margin": 0.03, "all methods": {"on_each_member's_sign": {"agree": 6, "disagree": 0}, "on_each_pair's_order": {"agree": 12, "disagree": 2, "too_close_to_tell": 1}}, "RPBE against r²SCAN+rVV10": {"on_each_member's_sign": {"agree": 6, "disagree": 0}, "on_each_pair's_order": {"agree": 12, "disagree": 2, "too_close_to_tell": 1}, "mean_difference": -2.56, "mean_absolute_difference_as_percent_of_the_mean_size": 42.2, "mean_absolute_difference_in_changes_between_members_as_percent_of_their_mean_size": 37.0}, "rev-vdW-DF2 against r²SCAN+rVV10": {"on_each_member's_sign": {"agree": 6, "disagree": 0}, "on_each_pair's_order": {"agree": 14, "disagree": 0, "too_close_to_tell": 1}, "mean_difference": -0.597, "mean_absolute_difference_as_percent_of_the_mean_size": 9.8, "mean_absolute_difference_in_changes_between_members_as_percent_of_their_mean_size": 16.3}}}, {"quantity": "the energy to take off IrO₃(g), in eV", "methods_and_checks": ["r²SCAN+rVV10. Each value is one local removal from the lowest structure that a search found, with ligands from within 5 Å. What stays behind was only relaxed, so a value is an upper bound, and can jump by several eV between members with the atom that was within reach and how well its hole heals. All the methods share those structures, so their agreement doesn't make such a jump a trend in etching. None has been checked against a measurement. RPBE and rev-vdW-DF2 are single points on the r²SCAN+rVV10 structures and lattice, and of those only rev-vdW-DF2 has dispersion. The cell keeps the untreated lattice, so a modified layer can be strained. Energies have no zero-point, thermal or spin–orbit terms, and none is a barrier."], "members": [{"member": "3.4 per nm², or 1/4 for each (1×1) cell of the unreconstructed face", "note": "Bonds cut: 8 Ir–Ir and 5 Ir–O. It had 1 of its 3 ligands, and took 2 from other atoms.", "r²SCAN+rVV10": 7.15, "RPBE": 4.56, "rev-vdW-DF2": 6.46}, {"member": "6.8 per nm², or 1/2 for each (1×1) cell of the unreconstructed face", "note": "Bonds cut: 8 Ir–Ir and 5 Ir–O. It had 1 of its 3 ligands, and took 2 from other atoms.", "r²SCAN+rVV10": 7.33, "RPBE": 4.64, "rev-vdW-DF2": 6.66}, {"member": "10.2 per nm², or 3/4 for each (1×1) cell of the unreconstructed face", "note": "Bonds cut: 8 Ir–Ir and 4 Ir–O. It had 2 of its 3 ligands, and took 1 from other atoms.", "r²SCAN+rVV10": 4.84, "RPBE": 2.2, "rev-vdW-DF2": 4.32}, {"member": "13.6 per nm², or 1 for each (1×1) cell of the unreconstructed face", "note": "Bonds cut: 4 Ir–O and 8 Ir–Ir. It had 2 of its 3 ligands, and took 1 from other atoms.", "r²SCAN+rVV10": 4.6, "RPBE": 1.91, "rev-vdW-DF2": 4.09}, {"member": "20.4 per nm², or 3/2 for each (1×1) cell of the unreconstructed face", "note": "Bonds cut: 2 Ir–Ir and 8 Ir–O. It had 3 of its 3 ligands already. Its own record lists a doubt.", "r²SCAN+rVV10": 5.45, "RPBE": 1.93, "rev-vdW-DF2": 4.48}, {"member": "27.2 per nm², or 2 for each (1×1) cell of the unreconstructed face", "note": "Bonds cut: 2 Ir–Ir and 5 Ir–O. It had 3 of its 3 ligands already.", "r²SCAN+rVV10": 5.96, "RPBE": 2.5, "rev-vdW-DF2": 5.25}], "agreement": {"margin": 0.03, "all methods": {"on_each_member's_sign": {"agree": 6, "disagree": 0}, "on_each_pair's_order": {"agree": 13, "disagree": 1, "too_close_to_tell": 1}}, "RPBE against r²SCAN+rVV10": {"on_each_member's_sign": {"agree": 6, "disagree": 0}, "on_each_pair's_order": {"agree": 13, "disagree": 1, "too_close_to_tell": 1}, "mean_difference": -2.93, "mean_absolute_difference_as_percent_of_the_mean_size": 49.8, "mean_absolute_difference_in_changes_between_members_as_percent_of_their_mean_size": 33.7}, "rev-vdW-DF2 against r²SCAN+rVV10": {"on_each_member's_sign": {"agree": 6, "disagree": 0}, "on_each_pair's_order": {"agree": 15, "disagree": 0}, "mean_difference": -0.678, "mean_absolute_difference_as_percent_of_the_mean_size": 11.5, "mean_absolute_difference_in_changes_between_members_as_percent_of_their_mean_size": 13.7}}}]}